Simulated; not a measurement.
{"formula": "Mg2Si", "space_group": "Fm-3m", "property": "core-level shift in X-ray photoemission", "of": {"line": "Mg 2p", "reference": "magnesium, in space group 194"}, "method": {"name": "r²SCAN without spin–orbit coupling, with a core electron taken out of one atom in a supercell of 24 atoms, and the valence electrons relaxed (ΔSCF). Our own script subtracts the reference crystal's result", "program": "VASP 6.6.1, with our DFT code and pydefect 0.10.1 for a charged supercell's images", "known_error": "In our tests on 31 lines of mostly covalent crystals with a gap and no oxygen or halogen, it missed the measured shifts by 0.3 eV on average, usually too high, and by about 0.9 in diamond, AlN and ZnS, while in ionic oxides most shifts were about 1 eV too high."}, "notes": ["The hole leaves the supercell charged. The screening part includes a correction of +0.20 eV for its periodic images, with the electrons' permittivity of 12.8 that our DFT code gives in r²SCAN.", "Counted from the valence band's top, as the known error's measurements of such crystals are too, a shift tells as much of that top as of the atom's charge. Counted from the Fermi level, as most spectra are, the line would lie higher by up to that top's real distance from the conduction band. The top is r²SCAN's, whose error differs between kinds of state, so a small shift between two crystals with unlike tops may be the functional's.", "A positive shift is a higher binding energy than the reference's. The initial-state part is from the level's depth in the ground state, and the screening part is positive where the hole is screened less well than in the reference. Satellites, vibrations and surfaces are left out.", "The level's depth is from the crystal's own cell, and the screening part from two runs of the supercell with the same settings, with the hole and without. There the hole's atom is a species of its own, and the others may have softer PAW files.", "The reference was calculated at its measured structure."], "caution": "Some of these results are doubtful; see the notes after them.", "structure": {"cell": {"a": 6.338}, "sites": [["Mg", "8c", 0.25, 0.25, 0.25], ["Si", "4a", 0, 0, 0]], "relaxed_in": "r²SCAN", "starting_structure": "a measured one from the Crystallography Open Database"}, "values": {"binding_energy_from_the_valence_band_top_eV": 49.92, "binding_energy_shift_eV": 0.42, "initial_state_part_eV": -0.19, "screening_part_eV": 0.61, "counted_from": "the valence band's top", "reference_counted_from": "the Fermi level"}, "ground_state": {"method": "r²SCAN", "program": "our DFT code", "energy_above_hull_meV_per_atom": 0, "magnetic_order": "none"}, "notes_on_the_results": {"notes": ["In r²SCAN, whose gaps are usually too narrow, the hole pulls an empty level down to the valence band, and 0.1 electrons fall into it. That makes the energy less sure than usual. If a real hole does so too, its line has satellites, and this is the energy of its best screened part.", "The remaining notes are on the crystal's structure and ground state.", "In r²SCAN, a gap as narrow as this crystal's is often half the real one, or less."]}, "run_times": {"this_property": ["Our DFT code, r²SCAN DFPT permittivity and Born charges with their ground state (3 atoms, 8×8×8 k-mesh, 8×8×8 k-mesh for the density and further k-points of its own for the field's response): 8 s on 4 vCPUs (AMD EPYC).", "pydefect, image-charge correction: 2 s on 4 vCPUs (AMD EPYC).", "Its runs, timed or not, include those on its reference."]}}